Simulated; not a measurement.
{"formula": "Fr3VCl6·4H2O", "space_group": "Immm", "property": "refractive index and optical absorption", "method": {"name": "r²SCAN+U by independent particles, moved to HSE06's gap, without excitons, local fields, phonons or spin–orbit coupling", "program": "dft", "known_error": "We have no test on magnets, and in our tests on 54 other crystals with direct gaps over 1.2 eV, it missed the refractive index measured below the gap by 3% on average."}, "notes": ["In a magnet one shift for all transitions is crude, and those within an ion's own shell, which colour many such crystals, are missing.", "The onsets share the error of HSE06's gap. In our tests on seven magnetic oxides of Ti or V, HSE06's gap was 0.9 to 2.2 eV wider than the measured one.", "Coordinates of k are in the reciprocal axes of the conventional cell.", "The remaining notes are on the crystal's structure and ground state.", "Nearly all the compounds of Fr from which the hull is built are copies of like elements' compounds, so a missing competing phase is likelier than usual.", "In our tests on five chlorides and bromides, the gap in r²SCAN with a U was up to 1.5 eV too narrow.", "r²SCAN+U can choose the wrong magnetic order, or give one to a crystal that really has none."], "caution": "Some of these results are doubtful; see the notes after them.", "values": {"refractive_index_at_long_wavelengths": 1.59, "electronic_permittivity": 2.51, "refractive_index_at_589_nm": 1.6, "refractive_index_at_589_nm_by_polarisation": {"along a": 1.59, "along b": 1.63, "along c": 1.58}, "birefringence_at_long_wavelengths": 0.043, "birefringence_at_589_nm": 0.045, "abbe_number": 51, "onset_of_direct_absorption_at_1_per_μm_eV": 6.1, "onset_above_band_gap_eV": 2.59, "onset_of_direct_absorption_at_10_per_μm_eV": 6.31, "direct_absorption_at_589_nm_per_μm": 0, "efficiency_of_an_ideal_solar_cell_0.5_μm_thick_by_direct_absorption_percent": 0.0}, "structure": {"cell": {"a": 6.093, "b": 8.5, "c": 18.152}, "sites": [["Fr", "2a", 0, 0, 0], ["Fr", "4j", 0.5, 0, 0.1861], ["V", "2c", 0.5, 0.5, 0], ["O", "8m", 0.2296, 0, 0.4217], ["H", "16o", 0.2001, 0.4061, 0.1003], ["Cl", "4h", 0, 0.2802, 0.5], ["Cl", "8l", 0, 0.2488, 0.1554]], "relaxed_in": "r²SCAN+U (U = 1 eV on V)", "starting_structure": "a guess, made by putting other elements into another crystal's structure, with its cell estimated from like compounds, by learned potentials and a fit to DFT's volumes"}, "ground_state": {"method": "r²SCAN+U", "program": "dft", "energy_above_hull_meV_per_atom": 0, "magnetic_order": "ferromagnetic", "kind_of_order_is_decided_in_this_method": false}, "notes_on_the_results": {"notes": ["Every transition is moved up by 1.51 eV, which makes the least direct gap 3.52 eV, as in HSE06. That is also its band gap, to within 0.02 eV.", "The transition across r²SCAN+U's least direct gap, at the zone-boundary point k = (0, 0.5, 0.5), is forbidden or nearly so: its Kane energy 2|p|²/m is under 0.01 eV. The first transition at that point whose mean Kane energy is 1 eV or more lies 2.95 eV higher.", "Direct absorption that is under 1 per μm, but can still matter in a thick piece, begins at the least direct gap of 3.52 eV.", "Some polarisation reaches 1 per μm at 5.31 eV, but from 5.46 to 6.08 eV none does, and only at 6.18 eV do they all. By axis, it is first reached at 6.08 eV along a, 6.15 eV along b and 5.31 eV along c. In between, the strongest absorption falls back to 0.08 per μm, at 5.59 eV.", "Up to 11 eV, the mean ε₂, smoothed by 0.1 eV, has peaks of 0.87 at 6.7 eV and 1.5 at 7.5 eV.", "A weaker band lies below the main absorption, and the onset at 1 per μm may be either's.", "The remaining notes are on the crystal's structure and ground state.", "The magnetic order is undecided, since the lowest states are too close to rank with confidence."]}, "run_times": {"this_property": ["HSE06 single point with band energies (22 atoms, 16 k-points, bands at 5 k-points, spin-polarised): 43 s on 32 vCPUs (Intel Xeon).", "r²SCAN+U single point with independent-particle optics, 2 runs (22 atoms, 72 k-points, spin-polarised): 39 s (1 k-point for the optics, 41 empty bands) and 9.8 min (94 empty bands, k·p interpolation between the k-points) on 16 vCPUs (Intel Xeon).", "Together these used 3.2 vCPU-hours."]}}